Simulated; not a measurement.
{"formula": "Ni5Cu", "space_group": "P-6m2", "property": "plasma frequency and Fermi velocity", "method": {"name": "r²SCAN", "program": "The DFT code and BoltzTraP2 26.3.1", "known_error": "In our tests on 28 metals, its plasma frequencies missed the measured ones by 13% in the median and were mostly too high, most of all in the magnets Fe and FeSn, at 1.7 and 2.6 times the measured."}, "notes": ["BoltzTraP2 interpolated the bands from 1008 irreducible k-points. The sums over the Fermi surface are at 300 K, without spin–orbit coupling. The plasma frequency is Drude's, unscreened. All electrons are taken to have one mean free path λ, which isn't calculated. Correlations that make electrons heavier are left out.", "These are the figures of the magnetic order that is given, and can change much with that order.", "The remaining notes are on the crystal's structure and ground state.", "r²SCAN can give a metal moments that are too large, or that the real one lacks, and can choose the wrong order."], "caution": "The crystal's structure or ground state is in some doubt; see the notes after the results.", "values": {"plasma_frequency_eV": 4.97, "rms_fermi_velocity_1e5_m_per_s": 3.11, "resistivity_times_mean_free_path_1e-16_ohm_m2": 7.83, "lowest_plasma_frequency_eV": 3.14, "highest_plasma_frequency_eV": 5.67, "resistivity_times_mean_free_path_along_best_axis_1e-16_ohm_m2": 6.02, "resistivity_times_mean_free_path_along_worst_axis_1e-16_ohm_m2": 19.5}, "structure": {"cell": {"a": 2.464, "c": 12.216}, "sites": [["Ni", "1a", 0, 0, 0], ["Ni", "2g", 0, 0, 0.3291], ["Ni", "2h", "1/3", "2/3", 0.1658], ["Cu", "1d", "1/3", "2/3", 0.5]], "relaxed_in": "r²SCAN", "starting_structure": "a calculated one from the Alexandria database"}, "ground_state": {"method": "r²SCAN", "program": "dft", "energy_above_hull_meV_per_atom": 49, "magnetic_order": "antiferromagnetic", "kind_of_order_is_decided_in_this_method": false}, "notes_on_the_results": {"notes": ["The plasma frequency is 5.67 eV in the ab plane and 3.14 along c, with a root mean square of 4.97. On their own k-mesh, these sums have 1.05 states per eV and atom at the Fermi level.", "The resistivity times λ is 6.02 × 10⁻¹⁶ Ω m² in the ab plane and 19.5 along c, with a harmonic mean of 7.83.", "The remaining notes are on the crystal's structure and ground state.", "Another structure of this formula, one from Alexandria in space group P4/mmm, lies 25 meV per atom below the crystal.", "The magnetic order is undecided, since the lowest states are too close to rank with confidence."]}, "run_times": {"this_property": ["r²SCAN single point with band energies, 14 runs (12 atoms, 800 k-points, spin-polarised): from 44 s (bands at 80 k-points) to 1.7 min (bands at 160 k-points) on 16 vCPUs (Intel Xeon), summing to 17 min.", "BoltzTraP2, band interpolation and Boltzmann transport, 4 runs (12 atoms, 42 bands): from 17 s (140 irreducible k-points) to 30 s (1,008 irreducible k-points) on 4 vCPUs (Intel Xeon), summing to 90 s.", "Together these used 4.7 vCPU-hours."]}}